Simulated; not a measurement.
{"formula": "PbZnInCl5", "space_group": "C2/c", "property": "Bader charges", "method": {"name": "r²SCAN+rVV10, with Bader's analysis of the density", "program": "our DFT code", "known_error": "In our tests on over 100 crystals, our DFT code's and VASP's mean charges of an element differed by 0.01 e in the median, and by about 0.3 e at most, in perchlorates, where our DFT code's match a calculation with all the electrons."}, "notes": ["A Bader charge is not an oxidation state: in a salt it's usually smaller, and in an alloy it also counts how the atoms share the space.", "Our own script averages the atoms' charges, and gives any maximum of the density on a bond between two like atoms of a non-metal or metalloid to those atoms.", "The values leave out spin–orbit coupling.", "The remaining notes are on the crystal's structure and ground state.", "Without spin–orbit coupling, the gap in r²SCAN+rVV10 of a halide of Tl or Pb is typically about 10% too narrow.", "With spin–orbit coupling a gap in r²SCAN+rVV10 is usually too narrow, so it needn't be nearer the real one than the gap without."], "values": {"mean_charges_e": {"Pb": 1.35, "Zn": 1.19, "In": 0.83, "Cl": -0.67}, "mean_basin_volumes_Å3": {"Pb": 24.4, "Zn": 12.7, "In": 32.7, "Cl": 33.6}}, "structure": {"cell": {"a": 8.928, "b": 12.219, "c": 9.662, "beta": 114.28}, "sites": [["Pb", "4a", 0, 0, 0], ["Zn", "4e", 0, 0.3163, 0.25], ["In", "4e", 0, 0.6485, 0.25], ["Cl", "4e", 0, 0.8863, 0.25], ["Cl", "8f", 0.1312, 0.2112, 0.1404], ["Cl", "8f", 0.1715, 0.4205, 0.4466]], "relaxed_in": "r²SCAN+rVV10", "starting_structure": "a calculated one from the Alexandria database"}, "ground_state": {"method": "r²SCAN+rVV10", "program": "our DFT code", "energy_above_hull_meV_per_atom": 56, "magnetic_order": "none"}, "run_times": {"this_property": ["Our DFT code, r²SCAN+rVV10 single point with Bader charges (16 atoms, 84 k-points): 19 s on 16 vCPUs (Intel Xeon)."]}}